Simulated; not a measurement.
{"formula": "MgCrF5", "space_group": "C2/c", "property": "band gap", "method": {"name": "HSE06, without phonons or spin–orbit coupling", "program": "dft", "known_error": "In our tests on 44 magnetic insulators of 3d metals, HSE06 missed the measured gap, mostly an edge of absorption, by 0.7 eV on average, and was usually too wide."}, "notes": ["Excitations within a partly filled d shell can absorb light far below this gap.", "Coordinates of k are in the reciprocal axes of the conventional cell.", "The remaining notes are on the crystal's structure and ground state.", "r²SCAN+U can choose the wrong magnetic order, or give one to a crystal that really has none."], "caution": "The crystal's structure or ground state is in some doubt; see the notes after the results.", "structure": {"cell": {"a": 8.374, "b": 6.105, "c": 7.251, "beta": 115.75}, "sites": [["Mg", "4e", 0, 0.4708, 0.25], ["Cr", "4a", 0, 0, 0], ["F", "4e", 0, 0.1121, 0.25], ["F", "8f", 0.0219, 0.3035, 0.9576], ["F", "8f", 0.247, 0.0404, 0.6346]], "relaxed_in": "r²SCAN+U (U = 1 eV on Cr)", "starting_structure": "a calculated one from the Materials Project"}, "values": {"band_gap_eV": 4.84, "gap_type": "direct", "valence_top_at": "zone-boundary point k = (1, 0, 0)", "conduction_bottom_at": "zone-boundary point k = (1, 0, 0)", "least_direct_gap_eV": 4.84, "sizes_of_the_largest_moments_within_atomic_spheres_μB": {"Cr": 2.4}}, "ground_state": {"method": "r²SCAN+U", "program": "dft", "energy_above_hull_meV_per_atom": 50, "band_gap_eV": 3.07, "magnetic_order": "ferromagnetic", "kind_of_order_is_decided_in_this_method": false}, "notes_on_the_results": {"notes": ["Both edges belong to the majority spin.", "The remaining notes are on the crystal's structure and ground state.", "Another structure of this formula, one built by analogy with a form of BaCrF₅, in space group P2_12_12_1, lies 7 meV per atom below the crystal.", "The magnetic order is undecided, since the lowest states are too close to rank with confidence.", "The gap depends on the order: in r²SCAN+U and on the same k-points, another state, with opposed spins and no net moment, has a gap that is 0.17 eV wider."]}, "run_times": {"this_property": ["HSE06 single point with band energies (14 atoms, 32 k-points, bands at 5 k-points, spin-polarised): 27 s on 16 vCPUs (AMD EPYC)."]}}